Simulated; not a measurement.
{"formula": "Zr2AgIn2", "space_group": "C2/m", "property": "relaxed structure and formation energy", "method": {"name": "r²SCAN", "program": "dft", "known_error": "On alloys and other crystals with few anions or none in our tests, it missed measured formation enthalpies by 0.05 eV per atom and volumes by 1.5% on average. Its competing phases and elements may have used any of our builds. Put on one zero, their energies agreed within 0.13 meV per atom in nine of ten, but about one magnetic run in fifty ended in another state."}, "notes": ["A learned potential took the relaxation's first steps, and DFT finished it. No distortion of lower symmetry was looked for, except any that an order of spins or orbitals brings, so the crystal may be unstable against one.", "The hull is built from a list of measured and predicted phases of these elements, in the same method. Most of those were relaxed by a learned potential and then loosely by DFT, which in a few left the potential's cell as it was.", "In our tests the cohesive energies of 22 transition metals missed by 0.4 eV per atom on average, and a compound carries its elements' errors in proportion.", "The states at the Fermi level are averaged over about 0.1 eV.", "A label such as Zr1 counts that element's sites, in the structure's order.", "The formation energy is relative to ω-Zr (lower in r²SCAN than its usual form), fcc Ag and tetragonal In.", "Our list of phases has no other structure of this formula, so none was compared."], "values": {"formation_energy_eV_per_atom": -0.225, "energy_above_hull_meV_per_atom": 123, "cohesive_energy_eV_per_atom": 4.03, "band_gap_eV": 0.0, "states_at_fermi_level_per_eV_per_atom": 0.57, "unenhanced_sommerfeld_coefficient_mJ_per_K2_per_mol_of_atoms": 1.35, "density_g_per_cm3": 8.12, "volume_Å3_per_atom": 21.26, "magnetic_order": "none", "dimensions_of_bonding": 3, "is_polar": false, "nearest_neighbours_Å": {"Ag–In": 2.91, "Zr–Ag": 2.98, "Zr–In": 3.04}, "neighbours": {"Zr1": "6 In (2 at 3.04, 2 at 3.07 and 2 at 3.18 Å), 2 Ag at 3.05 Å and 4 Zr (1 at 3.14, 1 at 3.25 and 2 at 3.28 Å) [cuboctahedron]", "Zr2": "2 Ag at 2.98 Å, 5 Zr (2 at 3.08, 1 at 3.14 and 2 at 3.28 Å) and 4 In (2 at 3.09 and 2 at 3.22 Å)", "Ag": "5 In (2 at 2.91, 2 at 2.94 and 1 at 3.18 Å), 4 Zr (2 at 2.98 and 2 at 3.05 Å) and 2 Ag at 3.28 Å", "In1": "3 Ag (2 at 2.91 and 1 at 3.18 Å), 5 In (2 at 3.03, 1 at 3.26 and 2 at 3.28 Å) and 4 Zr (2 at 3.04 and 2 at 3.07 Å) [cuboctahedron]", "In2": "2 Ag at 2.94 Å, 6 Zr (2 at 3.09, 2 at 3.18 and 2 at 3.22 Å) and 4 In (1 at 3.26, 2 at 3.28 and 1 at 3.33 Å)"}, "lowest_mixture_of_other_formulas": [{"formula": "ZrIn", "space_group": "P4/mmm", "share_of_atoms": 0.8, "formation_energy_eV_per_atom": -0.434, "structure_is_from": "the Materials Project"}, {"formula": "Ag", "share_of_atoms": 0.2}], "energy_above_that_mixture_meV_per_atom": 123}, "structure": {"cell": {"a": 12.318, "b": 3.276, "c": 10.6, "beta": 96.2}, "sites": [["Zr", "4i", 0.048, 0, 0.1487], ["Zr", "4i", 0.1552, 0, 0.4316], ["Ag", "4i", 0.2489, 0, 0.7629], ["In", "4i", 0.3483, 0, 0.0524], ["In", "4i", 0.4331, 0, 0.3546]], "relaxed_in": "r²SCAN", "before_relaxation": {"source": "a calculated one from the Alexandria database", "space_group": "C2/m", "cell": {"a": 12.43, "b": 3.277, "c": 10.678, "beta": 96.36}, "sites": [["Zr", "4i", 0.048, 0, 0.1503], ["Zr", "4i", 0.156, 0, 0.4321], ["Ag", "4i", 0.2492, 0, 0.7635], ["In", "4i", 0.35, 0, 0.0512], ["In", "4i", 0.4345, 0, 0.3555]]}}, "notes_on_the_results": {"notes": ["No lower state came from starting with parallel or opposed spins. The first, coarse run had moments, which died in the relaxation."]}, "run_times": {"relaxation_and_ground_state": ["The learned potential PET-MAD, first guess at the structure, which DFT may not use (10 atoms): 9 s on 4 vCPUs (Intel Xeon).", "r²SCAN single point, 3 runs (10 atoms): from 17 s (180 k-points, light settings) to 42 s (60 k-points, spin-polarised) on 4 vCPUs (Intel Xeon), summing to 85 s.", "r²SCAN single point, 9 runs: from 7 s (10 atoms, 180 k-points, spin-polarised, light settings) to 42 s (20 atoms, 96 k-points, spin-polarised, light settings) on 16 vCPUs, summing to 3.1 min.", "r²SCAN relaxation, 2 runs (10 atoms, 180 k-points, spin-polarised, 7 steps): 23 to 33 s each on 16 vCPUs (AMD EPYC).", "r²SCAN single point with band energies (10 atoms, 225 k-points, bands at 333 k-points): 28 s on 16 vCPUs (Intel Xeon).", "Together these used 78 vCPU-minutes."]}}